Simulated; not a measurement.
{"formula": "La6BiSb5", "space_group": "C2/m", "property": "relaxed structure and formation energy", "method": {"name": "r²SCAN+rVV10", "program": "dft"}, "notes": ["A learned potential took the relaxation's first steps, and DFT finished it. No distortion of lower symmetry was looked for, except any that an order of spins or orbitals brings, so the crystal may be unstable against one.", "The values with spin–orbit coupling rest on a further run, with no atom moved. All the others leave it out.", "The hull is built from a list of measured and predicted phases of these elements, in the same method. Most of those were relaxed by a learned potential and then loosely by DFT, which in a few left the potential's cell as it was.", "Without spin–orbit coupling, which lowers free atoms of Tl, Pb, Bi and Po, the cohesive energy is too high.", "The states at the Fermi level are averaged over about 0.1 eV.", "A label such as La1 counts that element's sites, in the structure's order.", "The formation energy is relative to double hcp La, rhombohedral Bi and rhombohedral Sb.", "Our list of phases has no other structure of this formula, so none was compared."], "structure": {"cell": {"a": 8.019, "b": 13.885, "c": 8.019, "beta": 109.45}, "sites": [["La", "4i", 0.2522, 0, 0.7488], ["La", "8j", 0.2482, 0.332, 0.7485], ["Bi", "2a", 0, 0, 0], ["Sb", "2d", 0, 0.5, 0.5], ["Sb", "4g", 0, 0.3332, 0], ["Sb", "4h", 0, 0.1659, 0.5]], "relaxed_in": "r²SCAN+rVV10", "before_relaxation": {"source": "a calculated one from the Alexandria database", "space_group": "C2/m", "cell": {"a": 8.036, "b": 13.917, "c": 8.034, "beta": 109.47}, "sites": [["La", "4i", 0.2529, 0, 0.7487], ["La", "8j", 0.2478, 0.3317, 0.7481], ["Bi", "2a", 0, 0, 0], ["Sb", "2d", 0, 0.5, 0.5], ["Sb", "4g", 0, 0.3332, 0], ["Sb", "4h", 0, 0.1657, 0.5]]}}, "values": {"formation_energy_eV_per_atom": -1.483, "energy_above_hull_meV_per_atom": 0, "cohesive_energy_eV_per_atom": 4.98, "band_gap_eV": 0.0, "states_at_fermi_level_per_eV_per_atom": 0.07, "unenhanced_sommerfeld_coefficient_mJ_per_K2_per_mol_of_atoms": 0.17, "density_g_per_cm3": 6.51, "volume_Å3_per_atom": 35.08, "magnetic_order": "none", "formation_energy_with_spin_orbit_eV_per_atom": -1.488, "band_gap_with_spin_orbit_eV": 0.0, "states_at_fermi_level_with_spin_orbit_per_eV_per_atom": 0.11, "dimensions_of_bonding": 3, "is_polar": false, "nearest_neighbours_Å": {"La–Sb": 3.25, "La–Bi": 3.3}, "neighbours": {"La1": "5 Sb (1 at 3.25 and 4 at 3.27 Å) and 1 Bi at 3.30 Å", "La2": "5 Sb (1 at 3.26, 2 at 3.27 and 2 at 3.28 Å) and 1 Bi at 3.30 Å", "Bi": "6 La at 3.30 Å [octahedron]", "Sb1": "6 La (2 at 3.25 and 4 at 3.28 Å) [octahedron]", "Sb2": "6 La at 3.27 Å [octahedron]", "Sb3": "6 La (2 at 3.26, 2 at 3.27 and 2 at 3.28 Å) [octahedron]"}, "lowest_mixture_of_other_formulas": [{"formula": "LaSb", "space_group": "Fm-3m", "share_of_atoms": 0.833, "formation_energy_eV_per_atom": -1.52, "structure_is_from": "the Materials Project"}, {"formula": "LaBi", "space_group": "Fm-3m", "share_of_atoms": 0.167, "formation_energy_eV_per_atom": -1.305, "structure_is_from": "the Materials Project"}], "energy_above_that_mixture_meV_per_atom": 0}, "notes_on_the_results": {"notes": ["The relaxed crystal is itself among the listed phases, one from Alexandria.", "No lower state came from starting with parallel spins.", "It has no gap, as the valence and conduction bands overlap, by at least 0.22 eV.", "With spin–orbit coupling it has no gap, as the valence and conduction bands overlap by at least 0.47 eV. Without it there is none, as they overlap by at least 0.22 eV. The two overlaps come from different k-points, so a change in them needn't all be the coupling's."], "on_the_method": {"known_error": "On compounds with a large volume per atom in our tests, it missed measured formation enthalpies by 0.06 eV per atom and volumes by 1.7% on average. Its competing phases and elements may have used any of our builds. Put on one zero, their energies agreed within 0.13 meV per atom in nine of ten, but about one magnetic run in fifty ended in another state."}}, "run_times": {"relaxation_and_ground_state": ["The learned potential PET-MAD, first guess at the structure, which DFT may not use (12 atoms): 17 s on 4 vCPUs (AMD EPYC).", "r²SCAN+rVV10 single point (12 atoms, 3×3×3 k-mesh, spin-polarised): 22 s on 4 vCPUs (AMD EPYC).", "r²SCAN+rVV10 single point, 3 runs (12 atoms, 84 k-points, light settings): from 9 s to 15 s (spin-polarised) on 16 vCPUs (AMD EPYC), summing to 37 s.", "r²SCAN+rVV10 relaxation, 2 runs (12 atoms): 20 s (6×6×6 k-mesh, 2 steps) and 21 s (96 k-points, 5 steps) on 16 vCPUs (AMD EPYC).", "r²SCAN+rVV10 single point with band energies, 2 runs (12 atoms, 96 k-points): 13 s (bands at 18 k-points) and 27 s (bands at 150 k-points) on 16 vCPUs (AMD EPYC).", "r²SCAN+rVV10 single point with density of states (12 atoms, 60 k-points, 480-point k-mesh for the density of states): 21 s on 16 vCPUs (AMD EPYC).", "r²SCAN+rVV10+SOC single point with density of states (12 atoms, 60 k-points, 480-point k-mesh for the density of states): 91 s on 16 vCPUs (AMD EPYC).", "r²SCAN+rVV10+SOC single point with band energies (12 atoms, 60 k-points, bands at 11 k-points): 31 s on 16 vCPUs (AMD EPYC).", "Together these used 72 vCPU-minutes."]}}